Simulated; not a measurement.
{"material": "amorphous SiO₂/largely crystalline HfO₂ with an oxide layer of Tb", "family": "dipole layers between amorphous silica and largely crystalline hafnia", "design": {"dopant": "Tb", "codopant": null, "share": 50}, "added_cations_1e14_per_cm2": {"Tb": 7.26}, "method": "Learned potentials made this structure. NEP89 quenched the two films, and PET-MAD relaxed them, and then, with every mass set to 25 u, melted the middle of the stack at 5000 K, held it at 3200 K for 4.5 ps, cooled it to 1400 K in 9 ps and then to 100 K, and relaxed it. r²SCAN in our DFT code at 500 eV (PAW, Γ point, dipole correction) then relaxed it for up to 12 steps, towards 0.12 eV/Å. Atoms tagged 0 stayed where the potentials put them, and those tagged 2 moved as one body. The undoped stacks' and crystalline oxides' values were calculated beforehand in our DFT code, with the same PAW files. A threshold shift is the vacuum step of a blank, which is the same stack with a layer of HfO₂, less this stack's. The learned potential is poor for open 4f shells, so it melted Y in place of Tb, and only the DFT relaxation tells the two apart. There Tb is trivalent, with its 4f electrons held in the core, so their levels are left out of the gap.", "check_against_measurements": "This method missed its check: for six elements, differences between mean shifts were 0.32 V off, where 0.25 was allowed and predicting no change gives 0.44. That supports a large change's direction, and not its size. The other quantities are unchecked. No measured shift was compared for Tb.", "limits": "There is no silicon channel, gate metal or fixed charge, and the layer was put at the interface by hand. The potentials have no explicit long-range electrostatics. PET-MAD's energies favour large dipoles more than r²SCAN's do, so it probably exaggerates differences between layers. The slab's free faces can set its gap. The melt's height is fixed by an assumed volume for each oxide, which the added thickness mostly repeats.", "note": "This is one small glass. Its step scatters from glass to glass by 0.6 to 1.2 V, depending on the layer, so only the mean of many is a prediction. A state's shares are as our DFT code divides it among the atoms, and another division would give other shares.", "caution": "Some of these results are doubtful; see the notes after them.", "zero_of_the_shifts": "The blank only adds HfO₂ to HfO₂, which should shift nothing, yet its vacuum step lies 0.26 ± 0.05 V from that of the stack with no layer, for an unknown cause. So the zero of these shifts is unsure by about that much, and those from the blank were mostly more negative than the measured ones.", "threshold_shift_of_all_cells_V": {"mean": -0.387, "standard_error": 0.08, "cells": 128, "mean_from_the_stack_with_no_layer": -0.123}, "r2SCAN": {"vacuum_step_hafnia_less_silica_eV": -0.757, "slab_gap_eV": 4.353, "highest_filled_state_shares": {"O": 0.96, "Si": 0.01, "Hf": 0.02, "Tb": 0.01}, "lowest_empty_state_shares": {"O": 0.39, "Si": 0.0, "Hf": 0.61, "Tb": 0.0}, "threshold_shift_V": -0.209, "largest_force_left_eV_per_angstrom": 0.112, "dopants": {"Tb": {"effective_coordination_number": 5.18, "oxygen_bond_angstrom": 2.273, "share_of_its_oxygens_on_Si": 0.56, "share_of_its_oxygens_on_Hf": 0.37}}, "Si_O_Si_bridges": 41, "oxygens_on_one_Si": 14, "O_O_bonds": 0}, "HSE06_on_that_structure": {"vacuum_step_hafnia_less_silica_eV": -0.875, "slab_gap_eV": 5.346}, "structure_from_the_learned_potentials": {"cell_angstrom": [10.5, 10.5, 29.0], "elements": "O Si Si Si O O O Si O O O O O O O Si O O Si Si O O Si O O Si O O Si O Si O Si O Si O O O Si O O O O O Si Si O O O Si O O O O Si O O Si O O O O O Si O Si O Si Si Si O O O O Hf O O O Hf Hf O Hf O Hf Hf O O Hf O O O O Hf O O O O Hf Hf O O O Hf O O Hf O O O O Hf O Hf Hf O O Hf Hf Hf O O O O O O O O O Hf O O Hf Hf Hf Hf O O O O Hf O O O O O O O Tb O O O O O Tb Tb O Tb Tb Tb Tb O O O Tb", "tags": "00010101100101010011101101110001011110000001000010010101011110101100010112121211111222221212111212222222112122211212121121221211112122121122211111111111111111111111", "positions_angstrom": [[7.743, 0.365, 5.482], [9.655, 6.299, 8.101], [7.18, 1.645, 6.357], [9.391, 6.138, 11.187], [1.966, 5.513, 5.684], [2.439, 3.41, 9.589], [10.245, 7.582, 7.316], [2.608, 9.73, 10.175], [8.786, 0.835, 14.112], [6.762, 8.245, 5.287], [7.498, 1.3, 7.935], [8.186, 1.04, 11.673], [8.402, 5.485, 7.45], [5.695, 0.665, 12.211], [0.429, 5.288, 8.022], [8.378, 1.905, 13.016], [3.124, 0.401, 6.708], [3.268, 7.054, 7.446], [10.016, 0.771, 15.19], [4.66, 5.326, 15.911], [4.242, 9.113, 15.143], [9.973, 4.476, 5.73], [4.03, 7.322, 10.931], [2.459, 6.791, 11.312], [5.882, 6.712, 7.275], [1.329, 7.837, 11.993], [7.298, 9.112, 12.661], [7.047, 9.983, 10.057], [1.796, 0.036, 7.578], [5.55, 1.588, 6.158], [4.544, 6.226, 8.033], [1.411, 9.191, 11.113], [3.195, 3.532, 8.125], [9.235, 6.598, 9.628], [0.305, 3.525, 12.038], [10.403, 4.86, 11.217], [8.084, 5.953, 12.073], [1.057, 1.199, 8.473], [6.973, 10.341, 8.484], [4.412, 6.795, 5.148], [4.245, 4.676, 7.65], [9.366, 8.758, 5.296], [4.045, 2.17, 8.233], [6.504, 6.12, 18.172], [7.913, 9.271, 5.876], [8.308, 4.665, 6.053], [7.144, 5.593, 5.249], [2.264, 9.379, 8.624], [1.596, 3.811, 12.974], [2.872, 6.86, 5.868], [5.365, 10.351, 8.126], [4.564, 6.464, 9.649], [7.734, 9.245, 7.525], [3.949, 8.906, 10.613], [6.051, 6.814, 5.663], [0.565, 2.308, 10.971], [7.751, 3.126, 6.027], [7.034, 10.369, 11.651], [10.381, 9.673, 15.134], [0.705, 1.607, 14.549], [1.592, 8.064, 13.534], [1.903, 3.441, 7.113], [2.719, 0.827, 10.416], [0.908, 4.65, 6.59], [8.844, 3.932, 19.277], [5.389, 2.048, 13.073], [0.64, 10.018, 6.607], [0.274, 8.526, 6.116], [4.538, 0.976, 7.275], [1.671, 1.957, 9.84], [1.712, 7.989, 5.478], [9.403, 3.168, 12.877], [8.344, 4.101, 15.99], [2.235, 5.804, 22.031], [9.976, 2.291, 19.77], [10.208, 2.309, 21.824], [0.857, 5.651, 18.31], [2.236, 9.305, 22.034], [5.308, 2.246, 19.598], [5.1, 6.022, 19.634], [8.995, 0.58, 19.52], [9.887, 5.858, 19.659], [1.548, 9.241, 18.199], [3.702, 9.304, 23.431], [6.366, 0.561, 22.329], [7.481, 2.312, 22.032], [4.954, 5.81, 21.847], [6.366, 7.558, 22.33], [1.022, 0.447, 20.19], [4.997, 0.558, 23.804], [5.418, 4.171, 16.793], [7.812, 4.061, 23.848], [10.249, 9.221, 19.543], [5.936, 4.11, 20.073], [0.817, 4.006, 20.233], [7.479, 9.31, 22.034], [3.261, 5.38, 19.167], [3.702, 2.303, 23.431], [8.958, 2.309, 23.412], [10.251, 7.559, 23.779], [7.81, 0.562, 23.847], [10.207, 5.808, 21.824], [3.701, 5.804, 23.429], [4.953, 9.309, 21.848], [0.941, 7.493, 20.076], [2.254, 0.644, 18.435], [2.554, 7.553, 23.847], [6.907, 0.304, 15.993], [2.554, 4.054, 23.847], [4.997, 7.555, 23.804], [1.122, 0.554, 22.312], [8.953, 5.966, 17.675], [2.32, 7.132, 18.194], [1.122, 4.054, 22.309], [4.249, 0.172, 18.537], [2.553, 0.553, 23.852], [7.355, 4.261, 17.662], [8.958, 5.808, 23.412], [2.017, 3.911, 18.54], [3.41, 2.486, 19.006], [10.252, 4.056, 23.78], [7.613, 7.931, 15.549], [10.249, 0.558, 23.78], [4.997, 4.057, 23.805], [1.344, 7.253, 16.399], [4.954, 2.311, 21.848], [6.147, 0.574, 20.289], [9.486, 1.243, 16.631], [5.289, 9.282, 19.68], [6.212, 7.574, 20.317], [2.236, 2.302, 22.033], [7.847, 7.7, 17.587], [1.121, 7.555, 22.309], [8.958, 9.308, 23.412], [7.954, 0.442, 17.607], [7.481, 5.809, 22.032], [9.518, 6.177, 14.445], [8.904, 7.609, 19.653], [7.812, 7.558, 23.846], [6.366, 4.06, 22.33], [10.207, 9.308, 21.824], [6.595, 9.243, 18.167], [9.204, 9.216, 17.735], [1.685, 3.941, 16.564], [3.627, 4.648, 14.795], [6.786, 2.215, 18.176], [2.593, 0.76, 16.435], [5.786, 8.058, 14.141], [5.815, 5.93, 14.831], [0.859, 2.183, 18.348], [4.787, 6.92, 12.288], [3.89, 6.437, 16.807], [4.532, 1.709, 14.414], [3.519, 4.943, 12.704], [2.449, 2.647, 15.01], [3.935, 7.858, 19.228], [7.761, 4.93, 14.05], [0.021, 5.419, 16.19], [4.865, 0.362, 16.211], [1.978, 9.039, 15.449], [6.952, 2.656, 13.414], [10.261, 7.386, 11.876], [4.667, 3.24, 12.286], [9.199, 8.238, 13.97]]}, "structure_after_r2SCAN": {"cell_angstrom": [10.5, 10.5, 29.0], "elements": "O Si Si Si O O O Si O O O O O O O Si O O Si Si O O Si O O Si O O Si O Si O Si O Si O O O Si O O O O O Si Si O O O Si O O O O Si O O Si O O O O O Si O Si O Si Si Si O O O O Hf O O O Hf Hf O Hf O Hf Hf O O Hf O O O O Hf O O O O Hf Hf O O O Hf O O Hf O O O O Hf O Hf Hf O O Hf Hf Hf O O O O O O O O O Hf O O Hf Hf Hf Hf O O O O Hf O O O O O O O Tb O O O O O Tb Tb O Tb Tb Tb Tb O O O Tb", "tags": "00010101100101010011101101110001011110000001000010010101011110101100010112121211111222221212111212222222112122211212121121221211112122121122211111111111111111111111", "positions_angstrom": [[7.743, 0.365, 5.482], [9.655, 6.299, 8.101], [7.18, 1.645, 6.357], [9.439, 6.133, 11.115], [1.966, 5.513, 5.684], [2.451, 3.416, 9.583], [10.245, 7.582, 7.316], [2.701, 9.74, 10.154], [8.754, 0.844, 14.089], [6.762, 8.245, 5.287], [7.498, 1.3, 7.935], [8.397, 0.924, 11.587], [8.402, 5.485, 7.45], [5.872, 0.57, 12.005], [0.429, 5.288, 8.022], [8.492, 1.855, 12.898], [3.124, 0.401, 6.708], [3.268, 7.054, 7.446], [10.069, 0.583, 15.02], [4.878, 4.888, 15.621], [4.351, 8.833, 14.979], [9.973, 4.476, 5.73], [4.144, 7.348, 10.864], [2.579, 6.778, 11.16], [5.882, 6.712, 7.275], [1.455, 7.754, 11.885], [7.496, 9.005, 12.585], [7.163, 9.882, 9.999], [1.796, 0.036, 7.578], [5.55, 1.588, 6.158], [4.544, 6.226, 8.033], [1.589, 9.208, 11.195], [3.195, 3.532, 8.125], [9.168, 6.6, 9.59], [0.37, 3.539, 11.957], [10.404, 4.83, 11.088], [8.192, 6.094, 12.105], [1.057, 1.199, 8.473], [6.973, 10.341, 8.484], [4.412, 6.795, 5.148], [4.245, 4.676, 7.65], [9.366, 8.758, 5.296], [4.045, 2.17, 8.233], [6.832, 5.38, 17.902], [7.913, 9.271, 5.876], [8.308, 4.665, 6.053], [7.144, 5.593, 5.249], [2.264, 9.379, 8.624], [1.69, 3.812, 12.85], [2.872, 6.86, 5.868], [5.365, 10.351, 8.126], [4.67, 6.44, 9.624], [7.734, 9.245, 7.525], [4.066, 8.919, 10.495], [6.051, 6.814, 5.663], [0.596, 2.28, 10.935], [7.751, 3.126, 6.027], [7.238, 10.252, 11.586], [10.545, 9.526, 14.826], [0.675, 1.576, 14.475], [1.614, 7.75, 13.45], [1.903, 3.441, 7.113], [2.783, 0.84, 10.375], [0.908, 4.65, 6.59], [9.059, 3.184, 18.933], [5.539, 1.929, 12.858], [0.64, 10.018, 6.607], [0.274, 8.526, 6.116], [4.538, 0.976, 7.275], [1.704, 1.949, 9.819], [1.712, 7.989, 5.478], [9.485, 3.139, 12.777], [8.607, 3.592, 15.639], [2.518, 5.112, 21.694], [10.205, 1.576, 19.427], [10.491, 1.617, 21.487], [1.147, 5.012, 18.008], [2.518, 8.613, 21.697], [5.554, 1.535, 19.295], [5.366, 5.336, 19.32], [9.222, -0.151, 19.192], [10.173, 5.138, 19.33], [1.828, 8.654, 17.845], [3.984, 8.612, 23.094], [6.648, -0.131, 21.992], [7.764, 1.62, 21.695], [5.236, 5.118, 21.51], [6.648, 6.866, 21.992], [1.27, -0.223, 19.859], [5.279, -0.134, 23.467], [5.772, 3.684, 16.282], [8.094, 3.369, 23.511], [10.519, 8.556, 19.201], [6.196, 3.4, 19.716], [1.016, 3.346, 19.908], [7.761, 8.618, 21.697], [3.528, 4.709, 18.9], [3.984, 1.611, 23.094], [9.241, 1.617, 23.075], [10.533, 6.867, 23.442], [8.093, -0.13, 23.51], [10.489, 5.116, 21.487], [3.983, 5.112, 23.092], [5.236, 8.617, 21.511], [1.221, 6.851, 19.745], [2.53, 0.057, 18.154], [2.836, 6.861, 23.51], [7.061, -0.746, 15.67], [2.836, 3.362, 23.51], [5.279, 6.863, 23.467], [1.404, -0.138, 21.975], [9.279, 5.249, 17.391], [2.591, 6.506, 17.931], [1.404, 3.362, 21.972], [4.532, -0.448, 18.254], [2.836, -0.139, 23.515], [7.629, 3.559, 17.3], [9.241, 5.116, 23.074], [2.279, 3.269, 18.274], [3.671, 1.843, 18.731], [10.534, 3.364, 23.443], [7.873, 7.024, 15.295], [10.531, -0.134, 23.443], [5.279, 3.365, 23.468], [1.671, 6.664, 16.13], [5.237, 1.619, 21.511], [6.461, -0.114, 19.947], [9.514, 0.79, 16.53], [5.541, 8.59, 19.382], [6.494, 6.877, 19.985], [2.519, 1.61, 21.696], [8.151, 6.944, 17.369], [1.403, 6.863, 21.972], [9.24, 8.616, 23.075], [8.107, -0.342, 17.329], [7.763, 5.117, 21.695], [9.931, 5.782, 14.17], [9.205, 6.928, 19.321], [8.094, 6.866, 23.509], [6.648, 3.368, 21.993], [10.489, 8.616, 21.487], [6.9, 8.47, 17.943], [9.481, 8.531, 17.359], [2.038, 3.34, 16.336], [3.686, 4.278, 14.662], [6.842, 1.459, 17.676], [2.801, 0.327, 16.172], [6.059, 7.909, 14.09], [5.75, 5.628, 14.402], [1.115, 1.539, 18.05], [4.895, 6.967, 12.213], [4.257, 5.924, 16.698], [4.795, 1.442, 14.217], [3.731, 4.92, 12.654], [2.657, 2.251, 14.613], [4.162, 7.204, 19.045], [7.916, 4.851, 13.982], [0.38, 4.81, 15.827], [5.117, 0.115, 15.966], [2.132, 8.668, 15.372], [7.045, 2.62, 13.158], [10.387, 7.374, 11.666], [4.662, 3.071, 12.159], [9.466, 7.85, 13.816]]}, "notes_on_the_results": {"known_limit": "Where our DFT code holds a lanthanide's 4f shell in the core, it uses pslibrary's PAW files with an added f projector. That projector was set by agreement with VASP, so a repeat in VASP isn't wholly independent. "}, "run_times": ["melt and quench of 2 cells with the learned potential PET-MAD, 64 runs (164 atoms): 2,140 to 5,360 s each on 4 vCPUs (AMD EPYC, Intel Xeon).", "r²SCAN relaxation in our DFT code, 128 runs (164 atoms): 125 to 1,209 s each on 16 vCPUs (AMD EPYC, Intel Xeon).", "HSE06 single point in our DFT code, 4 runs (164 atoms): 485 to 1,834 s each on 16 vCPUs (AMD EPYC, Intel Xeon)."]}